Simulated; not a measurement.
{"material": "amorphous Ga₀.₇Zr₀.₃O₁.₆₅ on SiGe", "family": "amorphous insulators on silicon, germanium and other cubic channels", "design": {"channel": "SiGe", "host": "Ga", "guest": "Zr", "share": 0.3, "nitrogen": 0}, "what": "one periodic stack of amorphous Ga₀.₇Zr₀.₃O₁.₆₅ and SiGe(001), with two interfaces", "formula": "Ga34Zr15Ge44O97Si44", "method": "A stack is periodic, with two abrupt interfaces on SiGe(001), and has no native oxide, interlayer, hydrogen or fixed charge. The insulator has just enough extra anions to take the electrons of the faces' cut bonds. The channel is an unstrained, ordered cell of eight atoms, and not a random alloy. The insulator was melted and quenched between the faces by the learned potential PET-MAD, with every mass set to 25 u, under restraints that keep the channel whole, its back bonds free of anions, the anions apart and the film unpolarised. Then r²SCAN relaxed it for up to about eight steps at one k-point, with the channel's inner planes held, and lined up the two sides by the potentials at their atoms. The insulator's edges are medians over 6 cells of the glass alone, which PET-MAD quenched and r²SCAN relaxed. They are from PBE0 with 1/ε∞ of exact exchange, in one snapshot of PET-MAD's zero-point and 300 K vibrations. The channel's edges are HSE06's at r²SCAN's lattice, with the valence edge raised as spin–orbit coupling raises r²SCAN's. The code is our DFT code, but for the channel's lattice and spin–orbit shift and the glass's ε∞, which are VASP's.", "check_against_measurements": {"summary": "This method failed its check, against internal photoemission from one group on 12 channels and photoemission from seven groups on silicon. Between channels, a change in the insulator's conduction edge over the channel's valence edge was 0.68 eV off (root mean square), where 0.5 was allowed and predicting no change gives 0.70. A change of insulator was 0.69 eV off for electrons, against 0.64, and 0.87 for holes, against 0.92. Without silica, both were about twice as far off as predicting no change. Against internal photoemission, the conduction edges of insulators other than silica lay 0.5 eV too low on silicon, on average, and 0.5 eV too high on germanium. Barriers for holes were 0.7 eV too high on average, and Al₂O₃'s and HfO₂'s on silicon 0.9 to 2.3 eV too high. Nine of the alloy channels weren't compared, SiGe among them. The channel's gap, which the barrier for electrons subtracts, is unchecked, as are the density, the permittivity and the bonds.", "properties": {}}, "caveats": ["The potential feels no long-range field, and it sets where the ions near the interface end up, and so the interface's dipole. Melting eight pairs again in r²SCAN moved their mean barriers by up to 0.7 eV, and the standard errors leave that out.", "A stack has a gap if r²SCAN gives it over 0.3 eV at its one k-point. The others are averaged in, and the mean is unsound if they are the majority.", "By our own rule, a cell is partly crystallised if its cations' strongest Bragg peak is over half a perfect crystal's. Glassy ones have 0.15 to 0.4 of it, and some lie between.", "The hybrid's gaps of these glasses can miss those of real films by about 2 eV either way. Silica's is 9.9 eV against a measured 8.9 (Afanas'ev and Stesmans, 2000)."], "this_stack": {"electron_barrier_ev": 0.607, "hole_barrier_ev": 3.816, "r2scan_gap_at_one_k_point_ev": 0.945}, "mean_of_all_stacks": {"electron_barrier_ev": 0.588, "hole_barrier_ev": 3.833, "percent_with_a_gap": 100.0}, "partly_crystallised": false, "strongest_bragg_peak_of_the_cations": 0.247, "mean_atom_of_the_channel_faces": {"bonds_to_insulator_anions": 2.125, "bonds_to_insulator_cations": 0.0, "bonds_along_the_face": 0.0, "share_with_under_four_bonds": 0.0}, "largest_force_left_ev_angstrom": 0.285, "quench_ps": 14.4, "structure_from_learned_potential": {"lattice_angstrom": [[11.106, 0.0, 0.0], [0.0, 11.106, 0.0], [0.0, 0.0, 31.675]], "sites_fractional": [["Si", 0.0543, 0.0082, 0.4436], ["Ge", 0.2385, 0.2412, 0.4364], ["Si", 0.0261, 0.536, 0.4358], ["Ge", 0.2433, 0.7402, 0.4284], ["Si", 0.5186, 0.0209, 0.4653], ["Ge", 0.7365, 0.217, 0.4392], ["Si", 0.5285, 0.5128, 0.444], ["Ge", 0.7219, 0.7391, 0.4372], ["Si", 0.1164, 0.3797, 0.3941], ["Ge", 0.3942, 0.1134, 0.401], ["Si", 0.1307, 0.8845, 0.3894], ["Ge", 0.391, 0.613, 0.3946], ["Si", 0.6232, 0.3692, 0.398], ["Ge", 0.8928, 0.1103, 0.3997], ["Si", 0.6016, 0.8836, 0.3982], ["Ge", 0.8769, 0.6335, 0.3949], ["Si", 0.9995, 0.2465, 0.3522], ["Ge", 0.2591, 0.01, 0.3501], ["Si", 0.0027, 0.7545, 0.3502], ["Ge", 0.2495, 0.4987, 0.351], ["Si", 0.5026, 0.2479, 0.3529], ["Ge", 0.7463, 0.9959, 0.3543], ["Si", 0.5035, 0.7501, 0.3511], ["Ge", 0.7485, 0.4987, 0.3528], ["Si", 0.1223, 0.125, 0.3068], ["Ge", 0.3778, 0.375, 0.3068], ["Si", 0.1223, 0.625, 0.3068], ["Ge", 0.3778, 0.875, 0.3068], ["Si", 0.6223, 0.125, 0.3068], ["Ge", 0.8778, 0.375, 0.3068], ["Si", 0.6223, 0.625, 0.3068], ["Ge", 0.8778, 0.875, 0.3068], ["Si", 0.0027, 0.0, 0.263], ["Ge", 0.2472, 0.25, 0.263], ["Si", 0.0027, 0.5, 0.263], ["Ge", 0.2472, 0.75, 0.263], ["Si", 0.5027, 0.0, 0.263], ["Ge", 0.7472, 0.25, 0.263], ["Si", 0.5027, 0.5, 0.263], ["Ge", 0.7472, 0.75, 0.263], ["Si", 0.1223, 0.375, 0.2191], ["Ge", 0.3778, 0.125, 0.2191], ["Si", 0.1223, 0.875, 0.2191], ["Ge", 0.3778, 0.625, 0.2191], ["Si", 0.6223, 0.375, 0.2191], ["Ge", 0.8778, 0.125, 0.2191], ["Si", 0.6223, 0.875, 0.2191], ["Ge", 0.8778, 0.625, 0.2191], ["Si", 0.0027, 0.25, 0.1753], ["Ge", 0.2472, 0.0, 0.1753], ["Si", 0.0027, 0.75, 0.1753], ["Ge", 0.2472, 0.5, 0.1753], ["Si", 0.5027, 0.25, 0.1753], ["Ge", 0.7472, 0.0, 0.1753], ["Si", 0.5027, 0.75, 0.1753], ["Ge", 0.7472, 0.5, 0.1753], ["Si", 0.1223, 0.125, 0.1315], ["Ge", 0.3778, 0.375, 0.1315], ["Si", 0.1223, 0.625, 0.1315], ["Ge", 0.3778, 0.875, 0.1315], ["Si", 0.6223, 0.125, 0.1315], ["Ge", 0.8778, 0.375, 0.1315], ["Si", 0.6223, 0.625, 0.1315], ["Ge", 0.8778, 0.875, 0.1315], ["Si", 0.0048, 0.0014, 0.086], ["Ge", 0.2493, 0.249, 0.0855], ["Si", 0.0054, 0.4996, 0.0888], ["Ge", 0.2474, 0.7539, 0.0857], ["Si", 0.5089, 0.9994, 0.0852], ["Ge", 0.7503, 0.2437, 0.0881], ["Si", 0.5037, 0.5019, 0.0871], ["Ge", 0.7449, 0.7541, 0.0856], ["Si", 0.1317, 0.389, 0.0429], ["Ge", 0.383, 0.1254, 0.0415], ["Si", 0.1198, 0.8783, 0.0397], ["Ge", 0.3948, 0.6408, 0.0422], ["Si", 0.6244, 0.3693, 0.0469], ["Ge", 0.8888, 0.1339, 0.0425], ["Si", 0.6392, 0.8897, 0.0378], ["Ge", 0.8812, 0.624, 0.0467], ["Si", 0.9909, 0.2872, 0.0016], ["Ge", 0.277, 0.9803, 0.9952], ["Si", 0.0053, 0.7332, 0.0003], ["Ge", 0.2374, 0.5475, 0.9997], ["Si", 0.4866, 0.2748, 0.0013], ["Ge", 0.7786, 0.029, 0.9811], ["Si", 0.5014, 0.7816, 0.9949], ["Ge", 0.7668, 0.4789, 0.0048], ["O", 0.1525, 0.4697, 0.7866], ["O", 0.6735, 0.6709, 0.8793], ["O", 0.7606, 0.6637, 0.77], ["Zr", 0.21, 0.1748, 0.5353], ["O", 0.9452, 0.9367, 0.7987], ["Ga", 0.0754, 0.458, 0.5227], ["O", 0.3624, 0.7277, 0.557], ["Ga", 0.2316, 0.694, 0.5196], ["O", 0.2029, 0.2874, 0.74], ["O", 0.6863, 0.2597, 0.7091], ["Ga", 0.1285, 0.0588, 0.6311], ["O", 0.8462, 0.831, 0.5786], ["Ga", 0.0645, 0.6401, 0.5969], ["O", 0.4371, 0.1043, 0.4975], ["O", 0.3135, 0.2831, 0.9078], ["O", 0.2191, 0.6416, 0.6218], ["O", 0.0808, 0.8178, 0.8992], ["Ga", 0.5353, 0.9055, 0.7266], ["O", 0.4006, 0.3875, 0.988], ["O", 0.069, 0.5568, 0.897], ["O", 0.6905, 0.4951, 0.703], ["O", 0.3862, 0.8635, 0.9819], ["O", 0.0043, 0.0514, 0.8681], ["O", 0.5585, 0.7356, 0.9481], ["Ga", 0.0147, 0.4307, 0.8708], ["Zr", 0.7769, 0.3237, 0.8393], ["Ga", 0.1628, 0.6307, 0.7954], ["Ga", 0.6485, 0.6577, 0.8198], ["Ga", 0.3715, 0.6106, 0.5997], ["Ga", 0.3934, 0.0166, 0.6354], ["O", 0.8691, 0.2452, 0.7963], ["O", 0.7711, 0.79, 0.4873], ["Zr", 0.7236, 0.8897, 0.535], ["Zr", 0.0086, 0.3212, 0.6032], ["O", 0.8531, 0.3228, 0.6465], ["Zr", 0.3813, 0.636, 0.7081], ["O", 0.3818, 0.2528, 0.559], ["Ga", 0.7992, 0.159, 0.5297], ["Ga", 0.3005, 0.4041, 0.7658], ["O", 0.8816, 0.8588, 0.7057], ["O", 0.648, 0.0864, 0.4571], ["O", 0.2053, 0.874, 0.8068], ["O", 0.3586, 0.8265, 0.883], ["O", 0.805, 0.8735, 0.878], ["O", 0.9752, 0.4858, 0.4801], ["O", 0.2856, 0.5518, 0.9443], ["Zr", 0.3882, 0.7795, 0.8216], ["O", 0.2874, 0.4888, 0.711], ["O", 0.9967, 0.9771, 0.6138], ["O", 0.1319, 0.6327, 0.4489], ["Ga", 0.2494, 0.8644, 0.749], ["Zr", 0.9337, 0.164, 0.9141], ["O", 0.2296, 0.5255, 0.5272], ["Ga", 0.3367, 0.9919, 0.8958], ["Zr", 0.0108, 0.9101, 0.544], ["Ga", 0.5099, 0.1339, 0.5514], ["O", 0.7725, 0.1746, 0.9485], ["O", 0.4893, 0.4884, 0.8973], ["O", 0.7844, 0.2692, 0.4893], ["O", 0.2897, 0.7909, 0.4791], ["Ga", 0.5638, 0.378, 0.7117], ["O", 0.8904, 0.3862, 0.9891], ["Ga", 0.3727, 0.4137, 0.9313], ["Ga", 0.4538, 0.862, 0.5474], ["O", 0.7742, 0.1271, 0.8654], ["Ga", 0.0582, 0.0838, 0.7281], ["O", 0.0161, 0.6841, 0.7721], ["O", 0.863, 0.2134, 0.5794], ["O", 0.6614, 0.9965, 0.7404], ["O", 0.4148, 0.4605, 0.5825], ["O", 0.9268, 0.4324, 0.7378], ["Ga", 0.8964, 0.562, 0.7749], ["Zr", 0.866, 0.8769, 0.6439], ["O", 0.4833, 0.6125, 0.8184], ["O", 0.096, 0.13, 0.7833], ["O", 0.4056, 0.9093, 0.7629], ["O", 0.2674, 0.3045, 0.4887], ["O", 0.4764, 0.4176, 0.7596], ["O", 0.9065, 0.7628, 0.9643], ["Ga", 0.7579, 0.0953, 0.7111], ["O", 0.5744, 0.8229, 0.8298], ["Ga", 0.1809, 0.7895, 0.6496], ["Ga", 0.968, 0.8392, 0.7535], ["O", 0.4491, 0.3785, 0.669], ["O", 0.5956, 0.2319, 0.6005], ["Zr", 0.6188, 0.8526, 0.8936], ["O", 0.1481, 0.1354, 0.6823], ["Ga", 0.6932, 0.6618, 0.713], ["O", 0.0198, 0.7463, 0.6401], ["O", 0.5991, 0.2845, 0.861], ["O", 0.0968, 0.3008, 0.8465], ["Zr", 0.6192, 0.1492, 0.9085], ["Ga", 0.1191, 0.0102, 0.8251], ["Ga", 0.933, 0.8564, 0.9179], ["O", 0.2428, 0.9369, 0.6329], ["O", 0.4592, 0.6641, 0.6459], ["O", 0.3668, 0.1779, 0.645], ["O", 0.679, 0.4735, 0.819], ["O", 0.1029, 0.92, 0.7276], ["O", 0.0899, 0.7353, 0.5487], ["O", 0.7005, 0.5003, 0.9554], ["O", 0.1198, 0.3805, 0.6487], ["O", 0.8686, 0.0093, 0.524], ["Ga", 0.8169, 0.369, 0.7007], ["Ga", 0.7499, 0.1981, 0.6225], ["O", 0.6687, 0.975, 0.9403], ["Zr", 0.0343, 0.311, 0.7821], ["O", 0.1583, 0.0089, 0.5453], ["O", 0.2496, 0.0235, 0.9429], ["O", 0.8871, 0.3363, 0.8905], ["O", 0.5918, 0.818, 0.5794], ["Ga", 0.6054, 0.5852, 0.9227], ["O", 0.5054, 0.0168, 0.8878], ["O", 0.6271, 0.6157, 0.4541], ["O", 0.1467, 0.1924, 0.5983], ["O", 0.2464, 0.6529, 0.8449], ["O", 0.6625, 0.0694, 0.5466], ["O", 0.915, 0.9995, 0.9485], ["O", 0.5435, 0.7268, 0.7263], ["O", 0.4248, 0.0049, 0.5776], ["O", 0.0723, 0.2998, 0.5385], ["O", 0.9262, 0.4636, 0.8211], ["O", 0.7654, 0.0504, 0.6519], ["Ga", 0.3651, 0.4105, 0.5254], ["O", 0.541, 0.901, 0.4988], ["O", 0.5005, 0.9207, 0.666], ["O", 0.0432, 0.2303, 0.958], ["O", 0.1407, 0.1213, 0.4631], ["O", 0.2561, 0.0806, 0.8537], ["O", 0.3467, 0.3404, 0.8201], ["O", 0.4745, 0.4598, 0.4871], ["Ga", 0.8588, 0.9974, 0.842], ["Ga", 0.2539, 0.2475, 0.8575], ["Zr", 0.1886, 0.6817, 0.9046], ["O", 0.7154, 0.7486, 0.6615], ["Zr", 0.2495, 0.3039, 0.6795], ["O", 0.0317, 0.9101, 0.4798], ["O", 0.0077, 0.4972, 0.5774], ["O", 0.5341, 0.2174, 0.9574], ["O", 0.1246, 0.6633, 0.9801], ["Ga", 0.5709, 0.7879, 0.6363], ["O", 0.9116, 0.1528, 0.7186], ["Ga", 0.4558, 0.3123, 0.6144], ["O", 0.2988, 0.691, 0.7666], ["O", 0.2733, 0.7761, 0.6963], ["Zr", 0.5038, 0.4303, 0.8334]]}, "structure_after_r2scan": {"lattice_angstrom": [[11.106, 0.0, 0.0], [0.0, 11.106, 0.0], [0.0, 0.0, 31.675]], "sites_fractional": [["Si", 0.0331, 0.0034, 0.4407], ["Ge", 0.2259, 0.2301, 0.4358], ["Si", 0.0238, 0.5335, 0.4358], ["Ge", 0.2416, 0.7429, 0.4315], ["Si", 0.5046, 0.9997, 0.4547], ["Ge", 0.7197, 0.21, 0.44], ["Si", 0.5161, 0.5049, 0.4437], ["Ge", 0.7167, 0.7242, 0.4388], ["Si", 0.1145, 0.377, 0.3949], ["Ge", 0.3849, 0.1146, 0.3985], ["Si", 0.1265, 0.8812, 0.3904], ["Ge", 0.3854, 0.6148, 0.3956], ["Si", 0.6151, 0.3639, 0.3983], ["Ge", 0.8806, 0.1136, 0.3995], ["Si", 0.6026, 0.8708, 0.399], ["Ge", 0.8752, 0.6311, 0.3953], ["Si", 0.9959, 0.2457, 0.352], ["Ge", 0.2537, 0.0056, 0.3493], ["Si", 0.0001, 0.7518, 0.35], ["Ge", 0.2471, 0.4969, 0.3512], ["Si", 0.4974, 0.2469, 0.3513], ["Ge", 0.7422, 0.9923, 0.3541], ["Si", 0.4998, 0.7472, 0.3507], ["Ge", 0.7452, 0.4947, 0.3531], ["Si", 0.1223, 0.125, 0.3068], ["Ge", 0.3778, 0.375, 0.3068], ["Si", 0.1223, 0.625, 0.3068], ["Ge", 0.3778, 0.875, 0.3068], ["Si", 0.6223, 0.125, 0.3068], ["Ge", 0.8778, 0.375, 0.3068], ["Si", 0.6223, 0.625, 0.3068], ["Ge", 0.8778, 0.875, 0.3068], ["Si", 0.0027, 0.0, 0.263], ["Ge", 0.2472, 0.25, 0.263], ["Si", 0.0027, 0.5, 0.263], ["Ge", 0.2472, 0.75, 0.263], ["Si", 0.5027, 0.0, 0.263], ["Ge", 0.7472, 0.25, 0.263], ["Si", 0.5027, 0.5, 0.263], ["Ge", 0.7472, 0.75, 0.263], ["Si", 0.1223, 0.375, 0.2191], ["Ge", 0.3778, 0.125, 0.2191], ["Si", 0.1223, 0.875, 0.2191], ["Ge", 0.3778, 0.625, 0.2191], ["Si", 0.6223, 0.375, 0.2191], ["Ge", 0.8778, 0.125, 0.2191], ["Si", 0.6223, 0.875, 0.2191], ["Ge", 0.8778, 0.625, 0.2191], ["Si", 0.0027, 0.25, 0.1753], ["Ge", 0.2472, 0.0, 0.1753], ["Si", 0.0027, 0.75, 0.1753], ["Ge", 0.2472, 0.5, 0.1753], ["Si", 0.5027, 0.25, 0.1753], ["Ge", 0.7472, 0.0, 0.1753], ["Si", 0.5027, 0.75, 0.1753], ["Ge", 0.7472, 0.5, 0.1753], ["Si", 0.1223, 0.125, 0.1315], ["Ge", 0.3778, 0.375, 0.1315], ["Si", 0.1223, 0.625, 0.1315], ["Ge", 0.3778, 0.875, 0.1315], ["Si", 0.6223, 0.125, 0.1315], ["Ge", 0.8778, 0.375, 0.1315], ["Si", 0.6223, 0.625, 0.1315], ["Ge", 0.8778, 0.875, 0.1315], ["Si", 0.0032, 0.0017, 0.0862], ["Ge", 0.2475, 0.2495, 0.0865], ["Si", 0.0049, 0.4969, 0.0894], ["Ge", 0.2464, 0.7538, 0.0857], ["Si", 0.5078, 0.9973, 0.086], ["Ge", 0.7495, 0.2435, 0.0876], ["Si", 0.5024, 0.5008, 0.0868], ["Ge", 0.7446, 0.7531, 0.0864], ["Si", 0.1254, 0.3816, 0.0423], ["Ge", 0.3759, 0.1177, 0.0437], ["Si", 0.1143, 0.8754, 0.0397], ["Ge", 0.3886, 0.636, 0.0412], ["Si", 0.6195, 0.3658, 0.0454], ["Ge", 0.8846, 0.1282, 0.0412], ["Si", 0.6334, 0.8833, 0.0375], ["Ge", 0.8772, 0.6188, 0.0483], ["Si", 0.9862, 0.2787, 0.0005], ["Ge", 0.2696, 0.9769, 0.996], ["Si", 0.9968, 0.7295, 0.0019], ["Ge", 0.2242, 0.5441, 0.0017], ["Si", 0.4774, 0.2623, 0.0032], ["Ge", 0.7677, 0.0142, 0.9839], ["Si", 0.4917, 0.7787, 0.9953], ["Ge", 0.7679, 0.4737, 0.006], ["O", 0.1313, 0.447, 0.7849], ["O", 0.6591, 0.6564, 0.8787], ["O", 0.7267, 0.6338, 0.7752], ["Zr", 0.175, 0.1549, 0.5341], ["O", 0.8746, 0.9233, 0.7892], ["Ga", 0.0417, 0.4365, 0.5222], ["O", 0.3257, 0.6924, 0.5554], ["Ga", 0.1933, 0.6694, 0.5171], ["O", 0.1817, 0.2666, 0.738], ["O", 0.6582, 0.2544, 0.7096], ["Ga", 0.0892, 0.035, 0.6301], ["O", 0.8039, 0.8129, 0.5792], ["Ga", 0.026, 0.6221, 0.5941], ["O", 0.4069, 0.0727, 0.4861], ["O", 0.3335, 0.3185, 0.889], ["O", 0.1789, 0.6185, 0.6191], ["O", 0.0608, 0.8028, 0.8998], ["Ga", 0.4957, 0.8826, 0.7207], ["O", 0.3785, 0.3655, 0.9902], ["O", 0.0486, 0.5378, 0.8978], ["O", 0.6722, 0.4914, 0.6984], ["O", 0.3812, 0.8643, 0.9804], ["O", 0.9869, 0.0305, 0.8647], ["O", 0.547, 0.728, 0.9486], ["Ga", 0.9937, 0.4109, 0.8721], ["Zr", 0.7539, 0.3004, 0.8408], ["Ga", 0.1339, 0.6068, 0.7961], ["Ga", 0.6176, 0.6272, 0.8213], ["Ga", 0.331, 0.5793, 0.5985], ["Ga", 0.3536, 0.986, 0.627], ["O", 0.849, 0.2241, 0.7974], ["O", 0.7581, 0.7763, 0.4899], ["Zr", 0.6805, 0.8732, 0.5338], ["Zr", 0.9773, 0.3011, 0.6024], ["O", 0.8346, 0.3023, 0.6487], ["Zr", 0.3568, 0.6065, 0.7082], ["O", 0.3588, 0.2184, 0.5565], ["Ga", 0.7571, 0.1447, 0.5313], ["Ga", 0.2783, 0.3924, 0.7596], ["O", 0.8224, 0.7683, 0.7087], ["O", 0.6312, 0.0786, 0.4569], ["O", 0.1753, 0.8594, 0.8053], ["O", 0.3187, 0.8114, 0.882], ["O", 0.7909, 0.8576, 0.8777], ["O", 0.9583, 0.4825, 0.4776], ["O", 0.2679, 0.5386, 0.9456], ["Zr", 0.3597, 0.7565, 0.8216], ["O", 0.2455, 0.4721, 0.7037], ["O", 0.9582, 0.9555, 0.6111], ["O", 0.1288, 0.6317, 0.4534], ["Ga", 0.2117, 0.8361, 0.747], ["Zr", 0.9189, 0.1431, 0.9144], ["O", 0.196, 0.5017, 0.5259], ["Ga", 0.3224, 0.9737, 0.8972], ["Zr", 0.9704, 0.8931, 0.5399], ["Ga", 0.4611, 0.0933, 0.5401], ["O", 0.7592, 0.1584, 0.9498], ["O", 0.4908, 0.476, 0.9066], ["O", 0.759, 0.2585, 0.4915], ["O", 0.2764, 0.7862, 0.486], ["Ga", 0.5381, 0.3771, 0.7043], ["O", 0.8874, 0.3791, 0.9887], ["Ga", 0.3632, 0.407, 0.9357], ["Ga", 0.4069, 0.8264, 0.5347], ["O", 0.7583, 0.1076, 0.8667], ["Ga", 0.0203, 0.0532, 0.7285], ["O", 0.9834, 0.6605, 0.7773], ["O", 0.8322, 0.1944, 0.5799], ["O", 0.6121, 0.9859, 0.7347], ["O", 0.3758, 0.4294, 0.5806], ["O", 0.8989, 0.4133, 0.7398], ["Ga", 0.8637, 0.5394, 0.7779], ["Zr", 0.8283, 0.8493, 0.6402], ["O", 0.4522, 0.585, 0.8243], ["O", 0.0712, 0.1075, 0.782], ["O", 0.37, 0.8819, 0.759], ["O", 0.248, 0.2851, 0.4895], ["O", 0.4414, 0.4519, 0.7448], ["O", 0.8937, 0.7521, 0.9667], ["Ga", 0.719, 0.0836, 0.7107], ["O", 0.5394, 0.8, 0.8321], ["Ga", 0.147, 0.7621, 0.6491], ["Ga", 0.9199, 0.8051, 0.7542], ["O", 0.4132, 0.3459, 0.6664], ["O", 0.5834, 0.2351, 0.6065], ["Zr", 0.6085, 0.836, 0.893], ["O", 0.1097, 0.1081, 0.6822], ["Ga", 0.6844, 0.6658, 0.7099], ["O", 0.9829, 0.7266, 0.6382], ["O", 0.5799, 0.258, 0.8648], ["O", 0.0822, 0.2842, 0.8459], ["Zr", 0.6054, 0.1267, 0.9116], ["Ga", 0.1126, 0.0013, 0.826], ["Ga", 0.9141, 0.841, 0.9189], ["O", 0.2016, 0.911, 0.6306], ["O", 0.4219, 0.6343, 0.6439], ["O", 0.3329, 0.1461, 0.6404], ["O", 0.6448, 0.4458, 0.8246], ["O", 0.0531, 0.8863, 0.7271], ["O", 0.051, 0.7163, 0.5455], ["O", 0.7198, 0.5104, 0.9552], ["O", 0.0898, 0.3568, 0.6472], ["O", 0.8262, 0.9941, 0.5253], ["Ga", 0.7893, 0.3628, 0.7], ["Ga", 0.7257, 0.1811, 0.6251], ["O", 0.6587, 0.9575, 0.9409], ["Zr", 0.0109, 0.2916, 0.7814], ["O", 0.1165, 0.992, 0.5425], ["O", 0.243, 0.0261, 0.9437], ["O", 0.8686, 0.3136, 0.8909], ["O", 0.5454, 0.7924, 0.5723], ["Ga", 0.6058, 0.5788, 0.9262], ["O", 0.4897, 0.9935, 0.8899], ["O", 0.6196, 0.6019, 0.4558], ["O", 0.1134, 0.1687, 0.5974], ["O", 0.2183, 0.6327, 0.845], ["O", 0.6189, 0.0564, 0.5478], ["O", 0.9029, 0.9848, 0.9492], ["O", 0.5244, 0.712, 0.7214], ["O", 0.3756, 0.9687, 0.5682], ["O", 0.04, 0.2789, 0.5369], ["O", 0.9028, 0.4394, 0.8226], ["O", 0.7398, 0.0292, 0.6527], ["Ga", 0.3386, 0.3956, 0.5226], ["O", 0.5204, 0.8813, 0.4934], ["O", 0.4584, 0.8934, 0.6593], ["O", 0.0303, 0.2204, 0.9554], ["O", 0.1232, 0.1116, 0.4615], ["O", 0.2454, 0.0723, 0.8545], ["O", 0.3407, 0.3161, 0.8092], ["O", 0.4475, 0.4542, 0.485], ["Ga", 0.8395, 0.9807, 0.8397], ["Ga", 0.2428, 0.2388, 0.8502], ["Zr", 0.1664, 0.6661, 0.9053], ["O", 0.6762, 0.7377, 0.6517], ["Zr", 0.2194, 0.2766, 0.6767], ["O", 0.9961, 0.9072, 0.4763], ["O", 0.9723, 0.4762, 0.5761], ["O", 0.517, 0.2042, 0.9582], ["O", 0.1141, 0.6581, 0.9805], ["Ga", 0.5279, 0.7612, 0.6294], ["O", 0.876, 0.1237, 0.7199], ["Ga", 0.4285, 0.2773, 0.6117], ["O", 0.2693, 0.6664, 0.7669], ["O", 0.2374, 0.749, 0.696], ["Zr", 0.4714, 0.4046, 0.8457]]}, "definitions": "The barrier for holes is the channel's valence edge less the insulator's, and that for electrons is the insulator's conduction edge less the channel's. By our own rule, the glass's valence edge passes over one filled level for every 20 anions, which in oxides usually puts it 0.2 to 0.7 eV under the highest, and with nitrogen can put it further. Its conduction edge passes over up to as many empty levels that are spread over fewer than ten atoms.", "run_times": ["r²SCAN and HSE06 on the channel's crystal in our DFT code (8 atoms): 40 s on 16 vCPUs (AMD EPYC).", "melt, quench and vibrations of the glass with PET-MAD, 6 runs (114 atoms): 2,698 to 2,878 s each on 4 vCPUs (AMD EPYC).", "r²SCAN relaxation of the glass in our DFT code, 6 runs (114 atoms): 90 to 799 s each on 16 vCPUs (AMD EPYC, Intel Xeon).", "levels of the glass in our DFT code, once with HSE06 and twice with dielectric-dependent PBE0, 6 runs (114 atoms): 331 to 737 s each on 16 vCPUs (AMD EPYC, Intel Xeon).", "melt and quench of the insulator on the channel with PET-MAD, 10 runs (234 atoms): 567 to 1,895 s each on 16 vCPUs (AMD EPYC, Intel Xeon).", "r²SCAN relaxation of the stack in our DFT code, 10 runs (234 atoms): 192 to 369 s each on 16 vCPUs (AMD EPYC, Intel Xeon)."]}